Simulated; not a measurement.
{"material": "Hf0.5Zr0.5O2 with Mg on 6.25% of the cation sites and compensating vacancies on 3.12% of the O sites, as a (001) film at -2% biaxial strain", "series": ["Hf0.5Zr0.5O2 with n Mg on cation sites and n anion vacancies, in a cell of 32 formula units, as a (001) film at -2% strain: the number n changes", "Hf0.5Zr0.5O2 with 2 X on cation sites and 2 anion vacancies, in a cell of 32 formula units, as a (001) film at -2% strain: the element X changes", "Hf0.5Zr0.5O2 with 2 Mg on cation sites and 2 anion vacancies, in a cell of 32 formula units, as a (001) film: the strain changes", "Fluorite oxides with 2 Mg on cation sites and 2 anion vacancies, in a cell of 32 formula units, as a (001) film at -2% strain: the host changes"], "method": "Plane-wave PAW DFT in our DFT code, with static nuclei, in a neutral periodic cell of 32 formula units, Hf15Zr15Mg2O62. Structures were searched with the learned potential PET-MAD, which also proposed the steps, and relaxed on r²SCAN+rVV10's forces at the k-point (¼, ¼, ¼). Values in r²SCAN, PBEsol and LDA are each relaxed again in that functional, on its own lattice, and HSE06's are single points on the r²SCAN+rVV10 structures. Energies, gaps and charges are taken on four k-points that include Γ, after a search for lower electronic states, which also tries spin in the main method, and in the others if the gap is narrow. A gap is between the last filled and the first empty level there, a defect's included. The smooth cutoff is centred at 570 eV, or 510 eV in HSE06. The film is a bulk cell with no surfaces, whose plane is held at this strain from the same composition's stress-free polar phase (positive is tensile). It can stretch and shear out of that plane. The polar phase's long axis is a, its polar and spacer layers alternate along b, and its polar axis is c. Space groups are those of the pure oxides. The starting state was tested for a plateau by relaxing its atoms further, towards 0.001 eV/Å, and then its cell if they moved, and any fall of over 0.5 meV per formula unit was kept. The reversed states and any minimum on a route weren't tested so. The cations are in one fixed quasi-random arrangement. VASP 6.6.1 repeated the r²SCAN+rVV10 points at (¼, ¼, ¼) and 600 eV. Coordinations are Hoppe's effective ones, with their weighted bond lengths. The dopants' and vacancies' sites aren't searched again in the reversed state, so it can differ in energy. Uniform reversal is a climbing elastic band on which the rows of anions along c are held in step, as is the ions' net shift along a and b. The atoms are otherwise free. A barrier is its top over the starting state. That top wasn't tested for a second unstable direction, so a lower way may lie beside it. The polarisation is half the charge that a reversal moves along c, by Berry phases. Those phases, and the images' and the reversed state's energies, are at (¼, ¼, ¼). The steepest slope is the field along c at which the band's own path would run downhill throughout. Nothing is relaxed in a field, so it only estimates the intrinsic coercive field. Real films switch by nuclei and moving walls, at lower fields. The free path holds no atoms, and its barrier depends on the cell's size. It was searched with PET-MAD, on which its way between the saddles rests. The other methods have only the saddle that is highest in the main one.", "known_errors": ["The checks against measurements give mean differences, for r²SCAN+rVV10 unless another method is named. Our marks were set beforehand. A value's is in brackets, and changes between compositions or stresses have to be within 50% of their size, with 80% going the right way.", "The polarisation by the tetragonal route, against spontaneous ones inferred from Y-doped HfO2 films: 12% off on 3 values (mark 20%). This met our marks.", "That polarisation, against √3 times the remanent one of (111) HfO2 films with Ce, Y or Zr: 2.1 times as large on 5 values (mark 20%); the changes are 46% off; 2 of 2 go the right way. This missed our marks. A remanent value counts only the part of a film that is polar and switches.", "The steepest slope of a uniform reversal's energy against its polarisation, on the route where it's least, against the coercive fields along c of (111) HfO2 films with Ce, Y or Zr: 7.7 times as large on 5 values (mark 50%). This missed our marks. Films switch by nuclei and moving walls.", "Barriers have no measured values. Other dopants weren't checked, nor the effects of vacancies or strain.", "VASP's r²SCAN+rVV10 differs by 4% on 22 barriers (of 74 meV per formula unit on average).", "In undoped crystals, on 24 barriers (of 106 meV per formula unit on average), the differences from the RPA are 5% for r²SCAN+rVV10, 7% for r²SCAN, 5% for PBEsol, 9% for LDA and 12% for HSE06.", "The free path is searched twice, the second time harder, and the lower sound one is kept. ", "Our DFT code warns that the Berry phases' mesh is coarse, but 2×2×4 k-points changed 15 polarisations by 0.3% at most.", "Another quasi-random arrangement of the dopants changed 48 uniform barriers by 11% on average, and 37 meV per formula unit at most."], "starting_state": {"r²SCAN+rVV10": {"a_b_c_A": [5.116, 4.944, 5.142], "angles_deg": [90.6, 90.4, 90.0], "volume_per_cation_site_A3": 32.51, "by_element": {"Mg": {"coordination": 5.2, "bond_A": 2.058, "bader_charge_e": 1.76}, "Hf": {"coordination": 6.7, "bond_A": 2.109, "bader_charge_e": 2.72}, "Zr": {"coordination": 6.6, "bond_A": 2.128, "bader_charge_e": 2.68}, "O": {"coordination": 3.4, "bond_A": 2.114, "bader_charge_e": -1.36}}, "mean_anion_shifts_from_fluorite_A": {"tetragonal_along_a": 0.294, "polar_along_c": 0.246, "antipolar_along_c": 0.251}, "mean_stress_in_the_plane_GPa": -9.3}, "gap_eV": {"r²SCAN+rVV10": 4.32, "HSE06": 5.45}}, "uniform_reversal": {"by the tetragonal structure": {"motion": "The threefold oxygens go back through their fluorite sites, and the same layers end polar.", "barrier_meV_per_formula_unit": {"r²SCAN+rVV10": 31.4, "r²SCAN": 31.9, "PBEsol": 27.8, "HSE06": 27.7, "r²SCAN+rVV10 in VASP": 32.3}, "polarisation_uC_per_cm2": {"r²SCAN+rVV10": 49.3, "r²SCAN": 48.9, "PBEsol": 50.0, "LDA": 48.8}, "steepest_slope_as_a_field_there_and_back_MV_per_cm": {"r²SCAN+rVV10": [8.1, 7.5], "r²SCAN": [8.5, 7.8], "PBEsol": [7.8, 6.9], "LDA": [7.3, 6.5]}, "reversed_state's_energy_meV_per_formula_unit": {"r²SCAN+rVV10": 11.5, "r²SCAN": 10.4, "PBEsol": 9.9, "LDA": 11.7}, "r²SCAN+rVV10": {"tetragonal_minimum": "yes", "anions'_mean_travel_against_the_cations_A": 0.504, "effective_charge_of_an_anion_over_that_travel_e": -2.05, "images": {"charge_switched_uC_per_cm2": [0.0, 6.0, 12.5, 19.2, 25.3, 38.5, 50.4, 59.4, 68.4, 77.9, 85.9, 92.7, 98.7], "energy_meV_per_formula_unit": [0.0, 5.0, 15.4, 23.8, 26.4, 18.5, 11.2, 18.3, 27.4, 31.5, 26.3, 16.3, 11.5], "largest_force_left_eV_per_A": 0.03}}, "top": {"r²SCAN+rVV10": {"a_b_c_A": [5.116, 4.944, 5.135], "angles_deg": [90.0, 89.8, 90.0], "volume_per_cation_site_A3": 32.47, "by_element": {"Mg": {"coordination": 5.3, "bond_A": 2.09, "bader_charge_e": 1.77}, "Hf": {"coordination": 6.5, "bond_A": 2.107, "bader_charge_e": 2.72}, "Zr": {"coordination": 6.7, "bond_A": 2.13, "bader_charge_e": 2.69}, "O": {"coordination": 3.4, "bond_A": 2.117, "bader_charge_e": -1.37}}, "mean_anion_shifts_from_fluorite_A": {"tetragonal_along_a": 0.254, "polar_along_c": -0.146, "antipolar_along_c": -0.122}, "mean_stress_in_the_plane_GPa": -9.8}, "gap_eV": {"r²SCAN+rVV10": 4.44, "HSE06": 5.58}}}, "with the layers changing roles": {"motion": "The spacer layers turn polar as the polar ones turn into spacers. Halfway is the Pbcn structure, or the tetragonal one where the antipolar shift vanishes.", "no_band_to_a_reversed_state": "In r²SCAN+rVV10 the reversed state relaxed to a structure nearer to the tetragonal phase. It ended 0.16 Å rms from the pure tetragonal phase, with 0 atoms over 0.7 Å from its sites, and 8% of the way to the polar phase."}, "across the cation planes": {"motion": "The threefold oxygens go on through a plane of cations, by the Pbcm structure. That moves charge the opposite way to the other two routes.", "barrier_meV_per_formula_unit": {"r²SCAN+rVV10": 143.9, "r²SCAN": 149.3, "PBEsol": 138.8, "LDA": 140.4, "HSE06": 158.7, "r²SCAN+rVV10 in VASP": 147.1}, "polarisation_uC_per_cm2": {"r²SCAN+rVV10": 69.9, "r²SCAN": 70.0, "PBEsol": 69.6, "LDA": 71.4}, "steepest_slope_as_a_field_there_and_back_MV_per_cm": {"r²SCAN+rVV10": [23.4, 14.1], "r²SCAN": [24.7, 14.3], "PBEsol": [23.7, 14.7], "LDA": [24.5, 14.4]}, "reversed_state's_energy_meV_per_formula_unit": {"r²SCAN+rVV10": 18.6, "r²SCAN": 18.2, "PBEsol": 16.9, "LDA": 18.7}, "r²SCAN+rVV10": {"anions'_mean_travel_against_the_cations_A": 0.751, "effective_charge_of_an_anion_over_that_travel_e": -1.95, "images": {"charge_switched_uC_per_cm2": [0.0, 6.7, 15.7, 26.4, 40.0, 55.6, 81.6, 103.6, 121.0, 132.5, 139.8], "energy_meV_per_formula_unit": [0.0, 8.0, 42.8, 91.2, 130.3, 144.4, 128.6, 99.0, 56.6, 27.8, 18.6], "largest_force_left_eV_per_A": 0.06}}, "top": {"r²SCAN+rVV10": {"a_b_c_A": [5.116, 4.944, 5.119], "angles_deg": [88.9, 89.9, 90.0], "volume_per_cation_site_A3": 32.37, "by_element": {"Mg": {"coordination": 5.3, "bond_A": 2.039, "bader_charge_e": 1.76}, "Hf": {"coordination": 6.3, "bond_A": 2.109, "bader_charge_e": 2.71}, "Zr": {"coordination": 6.2, "bond_A": 2.115, "bader_charge_e": 2.67}, "O": {"coordination": 3.2, "bond_A": 2.101, "bader_charge_e": -1.36}}, "mean_anion_shifts_from_fluorite_A": {"tetragonal_along_a": 0.333, "polar_along_c": 0.541, "antipolar_along_c": 0.539}, "mean_stress_in_the_plane_GPa": -6.6}, "gap_eV": {"r²SCAN+rVV10": 3.62, "HSE06": 4.75}}}}, "easiest_uniform_route": {"r²SCAN+rVV10": "by the tetragonal structure", "r²SCAN": "by the tetragonal structure", "PBEsol": "by the tetragonal structure", "HSE06": "by the tetragonal structure", "r²SCAN+rVV10 in VASP": "by the tetragonal structure"}, "lowest_free_path_found": {"search": "PET-MAD relaxed 8 paths, towards 2 reversed states. The one that was kept, by its r²SCAN+rVV10 top, began as the route by the tetragonal structure, taken as a moving front. It has 2 high summits in PET-MAD, of which r²SCAN+rVV10 refined 1.", "barrier_meV_per_formula_unit": {"r²SCAN+rVV10": 27.9, "r²SCAN": 28.8, "PBEsol": 24.4, "LDA": 21.0, "HSE06": 24.5, "r²SCAN+rVV10 in VASP": 28.5}, "r²SCAN+rVV10": {"barrier_eV_per_cell": 0.89, "barrier_over_the_lowest_uniform_one": 0.89, "rows_of_oxygen_at_the_top": {"under a fifth of the way": 0, "on their way": 7, "over four fifths of the way": 1}}, "top": {"r²SCAN+rVV10": {"a_b_c_A": [5.116, 4.944, 5.135], "angles_deg": [89.9, 89.7, 90.0], "volume_per_cation_site_A3": 32.47, "by_element": {"Mg": {"coordination": 5.2, "bond_A": 2.087, "bader_charge_e": 1.77}, "Hf": {"coordination": 6.6, "bond_A": 2.111, "bader_charge_e": 2.72}, "Zr": {"coordination": 6.7, "bond_A": 2.131, "bader_charge_e": 2.69}, "O": {"coordination": 3.4, "bond_A": 2.12, "bader_charge_e": -1.37}}, "mean_anion_shifts_from_fluorite_A": {"tetragonal_along_a": 0.249, "polar_along_c": -0.137, "antipolar_along_c": -0.116}, "mean_stress_in_the_plane_GPa": -9.4}, "gap_eV": {"r²SCAN+rVV10": 4.42, "HSE06": 5.57}}}, "changes": {"from": "Hf0.5Zr0.5O2 with Mg on 6.25% of the cation sites and compensating vacancies on 3.12% of the O sites, as a (001) film at 0% biaxial strain", "the barrier to uniform reversal by the tetragonal structure, in meV per formula unit": {"r²SCAN+rVV10": -6.1, "r²SCAN": -6.2, "PBEsol": -7.8, "HSE06": -8.6, "methods_agree_on_the_sign": "yes"}, "the barrier to uniform reversal across the cation planes, in meV per formula unit": {"r²SCAN+rVV10": -17.4, "r²SCAN": -20.4, "PBEsol": -19.9, "LDA": -19.2, "HSE06": -24.7, "methods_agree_on_the_sign": "yes"}, "the barrier on the lowest free path found, in meV per formula unit": {"r²SCAN+rVV10": -0.4, "r²SCAN": 0.0, "PBEsol": -2.9, "LDA": -1.4, "HSE06": -4.8, "methods_agree_on_the_sign": "too close to tell"}, "the polarisation that reverses by the tetragonal structure, in μC/cm²": {"r²SCAN+rVV10": 3.7, "r²SCAN": 4.5, "PBEsol": 3.7, "LDA": 1.3, "methods_agree_on_the_sign": "yes"}, "the polarisation that reverses across the cation planes, in μC/cm²": {"r²SCAN+rVV10": 0.5, "r²SCAN": 0.0, "PBEsol": 0.7, "LDA": 1.9, "methods_agree_on_the_sign": "too close to tell"}}, "r²SCAN+rVV10_structure_at_the_top_by_the_tetragonal_structure": {"cell_A": [[10.231, 0.0, 0.0], [0.0, 9.889, 0.0], [0.03, 0.0, 10.27]], "fractional_positions": {"Mg": "0.9816 0.0343 0.0313; 0.2548 0.5039 0.2780", "Hf": "0.9891 0.0076 0.5336; 0.0112 0.2413 0.7811; 0.9965 0.4889 0.5145; 0.9993 0.7364 0.2868; 0.2388 0.2516 0.5222; 0.2487 0.7449 0.5121; 0.5049 0.2447 0.2808; 0.5085 0.2521 0.7717; 0.4827 0.5073 0.0339; 0.4885 0.4994 0.5160; 0.5089 0.7382 0.2817; 0.7440 0.0133 0.7671; 0.7360 0.2406 0.0255; 0.7422 0.2518 0.5209; 0.7392 0.7455 0.0341", "Zr": "0.0091 0.2388 0.2785; 0.9901 0.5145 0.0279; 0.0223 0.7340 0.7566; 0.2584 0.0093 0.2784; 0.2559 0.0079 0.7809; 0.2340 0.2461 0.0317; 0.2643 0.4988 0.7742; 0.2492 0.7431 0.0103; 0.4833 0.0072 0.0271; 0.4880 0.0051 0.5276; 0.5196 0.7404 0.7745; 0.7584 0.0028 0.2695; 0.7531 0.4995 0.2716; 0.7667 0.5059 0.7772; 0.7529 0.7497 0.5270", "O": "0.1290 0.1071 0.1535; 0.1103 0.1079 0.4034; 0.1387 0.1129 0.6491; 0.1059 0.1129 0.9012; 0.0745 0.3588 0.1215; 0.1479 0.3625 0.3817; 0.0883 0.3559 0.6286; 0.1743 0.3467 0.8662; 0.1231 0.6557 0.1388; 0.1062 0.6161 0.4013; 0.1533 0.6155 0.6442; 0.1193 0.6047 0.8910; 0.1604 0.8505 0.3481; 0.0953 0.8546 0.6088; 0.1366 0.8620 0.8787; 0.3844 0.1426 0.1532; 0.3597 0.1340 0.4048; 0.3896 0.1335 0.6543; 0.3563 0.1372 0.9029; 0.3231 0.4080 0.1151; 0.4012 0.3822 0.3792; 0.3417 0.3869 0.6257; 0.4253 0.3979 0.8727; 0.3910 0.6571 0.1376; 0.3638 0.6325 0.3911; 0.4023 0.6370 0.6407; 0.3674 0.6350 0.8903; 0.3097 0.9090 0.1071; 0.4108 0.8908 0.3707; 0.3384 0.8909 0.6206; 0.4104 0.8865 0.8729; 0.6337 0.1085 0.1439; 0.6091 0.1106 0.3928; 0.6381 0.1223 0.6408; 0.6002 0.1123 0.8930; 0.5795 0.3534 0.1240; 0.6519 0.3589 0.3760; 0.5894 0.3639 0.6228; 0.6774 0.3467 0.8628; 0.6321 0.6127 0.1527; 0.6138 0.6134 0.4038; 0.6537 0.6235 0.6532; 0.6180 0.6111 0.9047; 0.5882 0.8597 0.1276; 0.6640 0.8542 0.3747; 0.6024 0.8713 0.6332; 0.6803 0.8601 0.8803; 0.8749 0.1509 0.1540; 0.8591 0.1254 0.4023; 0.8857 0.1365 0.6502; 0.8558 0.1180 0.8981; 0.8228 0.4048 0.1055; 0.8976 0.3796 0.3746; 0.8375 0.3915 0.6214; 0.9254 0.4013 0.8689; 0.8801 0.6358 0.1540; 0.8590 0.6270 0.3961; 0.9026 0.6260 0.6384; 0.8709 0.6606 0.8955; 0.8663 0.8888 0.1197; 0.9064 0.8808 0.3946; 0.8582 0.8795 0.6617"}}, "run_times": ["tighter r²SCAN+rVV10 relaxations of the phases in our DFT code, 6 runs (94 atoms): 58 to 104 s each on 8 vCPUs (AMD EPYC 9755, Intel Xeon).", "one route's r²SCAN+rVV10 relaxations and elastic bands in our DFT code, with starts and steps from PET-MAD, 3 runs (94 atoms): 333 to 1,785 s each on 8 vCPUs (AMD EPYC 9755).", "a search for paths with PET-MAD, and its r²SCAN+rVV10 saddles in our DFT code, 2 runs (94 atoms): 1,094 to 1,456 s each on 16 vCPUs (AMD EPYC 9755, Intel Xeon 6975P-C).", "r²SCAN+rVV10 single points in our DFT code, with a search for lower electronic states and Bader charges (94 atoms): 1,624 s on 8 vCPUs (AMD EPYC 9755).", "the phases, bands and saddle relaxed again in r²SCAN, in our DFT code, with steps from PET-MAD (94 atoms): 1,228 s on 8 vCPUs (AMD EPYC 9755).", "tighter r²SCAN relaxations of the phases in our DFT code (94 atoms): 369 s on 8 vCPUs (AMD EPYC 9755).", "r²SCAN single points in our DFT code, with a search for lower electronic states (94 atoms): 835 s on 8 vCPUs (AMD EPYC 9755).", "the phases, bands and saddle relaxed again in PBEsol, in our DFT code, with steps from PET-MAD (94 atoms): 858 s on 8 vCPUs (AMD EPYC 9755).", "tighter PBEsol relaxations of the phases in our DFT code (94 atoms): 281 s on 8 vCPUs (AMD EPYC 9755).", "PBEsol single points in our DFT code, with a search for lower electronic states (94 atoms): 174 s on 8 vCPUs (AMD EPYC 9755).", "the phases, bands and saddle relaxed again in LDA, in our DFT code, with steps from PET-MAD (94 atoms): 1,622 s on 8 vCPUs (AMD EPYC 9755).", "tighter LDA relaxations of the phases in our DFT code (94 atoms): 197 s on 8 vCPUs (AMD EPYC 9755).", "LDA single points in our DFT code, with a search for lower electronic states (94 atoms): 175 s on 8 vCPUs (AMD EPYC 9755).", "HSE06 single points in our DFT code, with a search for lower electronic states (94 atoms): 65 s on one H100.", "r²SCAN+rVV10 single points in our DFT code, with a search for lower electronic states and Berry phases (94 atoms): 1,528 s on 8 vCPUs (AMD EPYC 9755).", "r²SCAN single points in our DFT code, with a search for lower electronic states and Berry phases (94 atoms): 1,590 s on 8 vCPUs (AMD EPYC 9755).", "PBEsol single points in our DFT code, with a search for lower electronic states and Berry phases (94 atoms): 439 s on 8 vCPUs (AMD EPYC 9755).", "LDA single points in our DFT code, with a search for lower electronic states and Berry phases (94 atoms): 386 s on 8 vCPUs (AMD EPYC 9755)."]}